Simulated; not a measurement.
{"material": "AlN with Zn on 8.33% of the cation sites and Si on 8.33% of the cation sites, as a (0001) film at -2% biaxial strain", "series": ["AlN with 4 X on cation sites and 4 Si on cation sites, in a cell of 48 formula units, as a film at -2% strain: the element X changes", "AlN with 4 Zn on cation sites and 4 X on cation sites, in a cell of 48 formula units, as a film at -2% strain: the element X changes", "AlN with 4 Zn on cation sites and 4 Si on cation sites, in a cell of 48 formula units, as a film: the strain changes", "AlN with n Zn on cation sites and n Si on cation sites, in a cell of 48 formula units, as a film at -2% strain: the number n changes"], "method": "Plane-wave PAW DFT in our DFT code, with static nuclei, in a neutral periodic cell of 48 formula units, Al40Zn4Si4N48. Structures were searched with the learned potential PET-MAD, which also proposed the steps, and relaxed on r²SCAN+rVV10's forces at the k-point (¼, ¼, ¼). Values in r²SCAN, PBEsol and LDA are each relaxed again in that functional, on its own lattice, and HSE06's are single points on the r²SCAN+rVV10 structures. Energies, gaps and charges are taken on four k-points that include Γ, after a search for lower electronic states, which also tries spin in the main method, and in the others if the gap is narrow. A gap is between the last filled and the first empty level there, a defect's included. The smooth cutoff is centred at 570 eV, or 510 eV in HSE06. The film is a bulk cell with no surfaces, whose plane is held at this strain from the same composition's stress-free wurtzite phase (positive is tensile). Its height is free. The cations are in one fixed quasi-random arrangement. Coordinations are Hoppe's effective ones, with their weighted bond lengths. The dopants' and vacancies' sites aren't searched again in the reversed state, so it can differ in energy. Uniform reversal is a climbing elastic band on which the columns of atoms along c are held in step. The atoms are otherwise free. A barrier is its top over the starting state. That top wasn't tested for a second unstable direction, so a lower way may lie beside it. The polarisation is half the charge that a reversal moves along c, by Berry phases. Those phases, and the images' and the reversed state's energies, are at (¼, ¼, ¼). The steepest slope is the field along c at which the band's own path would run downhill throughout. Nothing is relaxed in a field, so it only estimates the intrinsic coercive field. Real films switch by nuclei and moving walls, at lower fields. The free path holds no atoms, and its barrier depends on the cell's size. It was searched with PET-MAD, on which its way between the saddles rests. The other methods have only the saddle that is highest in the main one.", "known_errors": ["The checks against measurements give mean differences, for r²SCAN+rVV10 unless another method is named. Our marks were set beforehand. A value's is in brackets, and changes between compositions or stresses have to be within 50% of their size, with 80% going the right way.", "The polarisation, against the remanent one of AlScN, AlBN, AlYN, AlGdN, GaScN and ZnMgO films: 7% off on 15 values (mark 10%); the changes are 37% off; 6 of 6 go the right way. This met our marks.", "The steepest slope of a uniform reversal's energy against its polarisation, in stress-free cells, against alloy films' coercive fields: 4.0 times as large on 9 values (mark 50%). This missed our marks. In clamped AlScN it's 6 times. Films switch by nuclei and moving walls.", "That slope's relative changes, against those of coercive fields: the changes are 39% off; 12 of 14 go the right way. This met our marks.", "Barriers have no measured values. Other dopants weren't checked, nor the effects of vacancies.", "VASP's r²SCAN+rVV10 differs by 1% on 6 barriers (of 228 meV per formula unit on average).", "In undoped crystals, on 24 barriers (of 409 meV per formula unit on average), the differences from the RPA are 3% for r²SCAN+rVV10, 4% for r²SCAN, 8% for PBEsol, 4% for LDA and 2% for HSE06.", "The free path is searched twice, the second time harder, and the lower sound one is kept. ", "Our DFT code warns that the Berry phases' mesh is coarse, but 2×2×4 k-points changed 7 polarisations by 0.2% at most.", "Another quasi-random arrangement of the dopants changed 12 uniform barriers by 4% on average, and 19 meV per formula unit at most."], "starting_state": {"r²SCAN+rVV10": {"a_A": 3.039, "c_A": 5.043, "c_over_a": 1.659, "mean_u": 0.3752, "least_and_most_buckling_of_a_column_A": [0.55, 0.7], "volume_per_cation_site_A3": 20.16, "by_element": {"Al": {"coordination": 3.9, "bond_A": 1.865, "bader_charge_e": 2.5}, "Zn": {"coordination": 4.0, "bond_A": 1.99, "bader_charge_e": 1.1}, "Si": {"coordination": 4.0, "bond_A": 1.764, "bader_charge_e": 3.16}, "N": {"coordination": 3.9, "bond_A": 1.86, "bader_charge_e": -2.44}}, "mean_stress_in_the_plane_GPa": -10.3}, "gap_eV": {"r²SCAN+rVV10": 4.0, "HSE06": 4.86}}, "uniform_reversal": {"by the layered hexagonal structure": {"motion": "Each buckled layer flattens, and buckles the other way.", "barrier_meV_per_formula_unit": {"r²SCAN+rVV10": 611.3, "r²SCAN": 610.5, "PBEsol": 569.4, "LDA": 586.3, "HSE06": 608.7}, "polarisation_uC_per_cm2": {"r²SCAN+rVV10": 146.1, "r²SCAN": 145.6, "PBEsol": 145.4, "LDA": 147.9}, "steepest_slope_as_a_field_there_and_back_MV_per_cm": {"r²SCAN+rVV10": [48.7, 48.7], "r²SCAN": [48.8, 49.0], "PBEsol": [45.1, 45.2], "LDA": [46.7, 46.8]}, "reversed_state's_energy_meV_per_formula_unit": {"r²SCAN+rVV10": 0.8, "r²SCAN": 0.8, "PBEsol": 0.6, "LDA": 0.7}, "r²SCAN+rVV10": {"anions'_mean_travel_against_the_cations_A": 1.258, "effective_charge_of_an_anion_over_that_travel_e": -2.92, "images": {"charge_switched_uC_per_cm2": [0.0, 6.8, 20.1, 43.2, 74.4, 109.8, 146.7, 182.7, 217.2, 247.5, 270.8, 285.0, 292.2], "energy_meV_per_formula_unit": [0.0, 23.8, 94.8, 230.9, 410.9, 557.5, 611.6, 560.4, 420.3, 245.9, 107.4, 28.1, 0.8], "largest_force_left_eV_per_A": 0.03}}, "top": {"r²SCAN+rVV10": {"a_A": 3.039, "c_A": 4.642, "c_over_a": 1.528, "mean_u": 0.5003, "least_and_most_buckling_of_a_column_A": [-0.01, 0.01], "volume_per_cation_site_A3": 18.56, "by_element": {"Al": {"coordination": 3.2, "bond_A": 1.778, "bader_charge_e": 2.52}, "Zn": {"coordination": 3.1, "bond_A": 1.853, "bader_charge_e": 1.1}, "Si": {"coordination": 3.2, "bond_A": 1.68, "bader_charge_e": 3.18}, "N": {"coordination": 3.2, "bond_A": 1.773, "bader_charge_e": -2.46}}, "mean_stress_in_the_plane_GPa": -45.3}, "gap_eV": {"r²SCAN+rVV10": 3.76, "HSE06": 4.49}}}}, "lowest_free_path_found": {"search": "PET-MAD relaxed 10 paths, towards 1 reversed state. The one that was kept, by its r²SCAN+rVV10 top, began as the route by the layered hexagonal structure, taken by single columns. It has 21 high summits in PET-MAD, of which r²SCAN+rVV10 refined 1.", "barrier_meV_per_formula_unit": {"r²SCAN+rVV10": 95.1, "r²SCAN": 90.9, "PBEsol": 91.9, "LDA": 96.1, "HSE06": 90.4}, "r²SCAN+rVV10": {"barrier_eV_per_cell": 4.56, "barrier_over_the_lowest_uniform_one": 0.16, "columns_at_the_top": {"under a fifth of the way": 18, "on their way": 1, "over four fifths of the way": 5}}, "top": {"r²SCAN+rVV10": {"a_A": 3.039, "c_A": 5.14, "c_over_a": 1.692, "mean_u": 0.4268, "least_and_most_buckling_of_a_column_A": [-0.69, 0.74], "volume_per_cation_site_A3": 20.55, "by_element": {"Al": {"coordination": 3.9, "bond_A": 1.861, "bader_charge_e": 2.5}, "Zn": {"coordination": 3.9, "bond_A": 1.98, "bader_charge_e": 1.11}, "Si": {"coordination": 3.9, "bond_A": 1.757, "bader_charge_e": 3.17}, "N": {"coordination": 3.8, "bond_A": 1.854, "bader_charge_e": -2.44}}, "mean_stress_in_the_plane_GPa": -11.1}, "gap_eV": {"r²SCAN+rVV10": 3.68, "HSE06": 4.54}}}, "changes": {"from": "AlN with Zn on 8.33% of the cation sites and Si on 8.33% of the cation sites, as a (0001) film at 0% biaxial strain", "the barrier to uniform reversal by the layered hexagonal structure, in meV per formula unit": {"r²SCAN+rVV10": 155.3, "r²SCAN": 150.4, "PBEsol": 153.9, "LDA": 161.5, "HSE06": 154.3, "methods_agree_on_the_sign": "yes"}, "the barrier on the lowest free path found, in meV per formula unit": {"r²SCAN+rVV10": 4.4, "r²SCAN": 3.9, "PBEsol": 4.5, "LDA": 4.9, "HSE06": 3.1, "methods_agree_on_the_sign": "yes"}, "the polarisation that reverses by the layered hexagonal structure, in μC/cm²": {"r²SCAN+rVV10": 9.6, "r²SCAN": 9.4, "PBEsol": 9.9, "LDA": 10.2, "methods_agree_on_the_sign": "yes"}}, "r²SCAN+rVV10_structure_at_the_top_by_the_layered_hexagonal_structure": {"cell_A": [[9.116, 0.0, 0.0], [0.0, 10.526, 0.0], [0.0, 0.0, 9.285]], "fractional_positions": {"Al": "0.0047 0.0001 0.9816; 0.1688 0.2471 0.9820; 0.9964 0.1691 0.2196; 0.1689 0.4216 0.2044; 0.9965 0.0008 0.4560; 0.1652 0.2561 0.4539; 0.0017 0.1647 0.7180; 0.1636 0.4102 0.7319; 0.9993 0.5018 0.9602; 0.1658 0.7541 0.9502; 0.0013 0.6670 0.2256; 0.1705 0.9136 0.2361; 0.0021 0.4991 0.4767; 0.1707 0.7449 0.4860; 0.9987 0.6668 0.7130; 0.1659 0.9228 0.7008; 0.3323 0.0005 0.9770; 0.4951 0.2518 0.9656; 0.3364 0.1655 0.2370; 0.4981 0.4221 0.2110; 0.5019 0.2546 0.4702; 0.3301 0.1627 0.6983; 0.3359 0.4999 0.9360; 0.5030 0.7488 0.9435; 0.5009 0.9113 0.2197; 0.4955 0.7456 0.4937; 0.5004 0.9235 0.7172; 0.8355 0.2527 0.9582; 0.6643 0.1689 0.2027; 0.6669 0.0012 0.4604; 0.8306 0.2478 0.4795; 0.6664 0.1617 0.7336; 0.8368 0.4145 0.7161; 0.6656 0.5005 0.9412; 0.8330 0.7462 0.9623; 0.8293 0.9153 0.2034; 0.6626 0.4965 0.4963; 0.8335 0.7540 0.4764; 0.6709 0.6699 0.7074; 0.8338 0.9199 0.7346", "Zn": "0.3380 0.9985 0.4644; 0.5026 0.4084 0.7306; 0.3316 0.6724 0.7420; 0.6626 0.9994 0.9715", "Si": "0.3350 0.6637 0.1985; 0.3341 0.5017 0.4997; 0.8317 0.4191 0.2216; 0.6656 0.6632 0.2332", "N": "0.9999 0.9986 0.2197; 0.1668 0.2543 0.2219; 0.9992 0.1698 0.4578; 0.1760 0.4248 0.4690; 0.9988 0.0016 0.7182; 0.1650 0.2477 0.7145; 0.9991 0.1681 0.9801; 0.1672 0.4171 0.9659; 0.9917 0.4957 0.2206; 0.1776 0.7428 0.2232; 0.9989 0.6655 0.4628; 0.1596 0.9109 0.4645; 0.0016 0.5003 0.7170; 0.1582 0.7557 0.7139; 0.0027 0.6665 0.9761; 0.1664 0.9157 0.9731; 0.3339 0.9993 0.2068; 0.4999 0.2554 0.2228; 0.3319 0.1751 0.4644; 0.4900 0.4258 0.4559; 0.3320 0.9991 0.7352; 0.4993 0.2385 0.7138; 0.3329 0.1679 0.9716; 0.5003 0.4211 0.9843; 0.3311 0.5087 0.2208; 0.5016 0.7339 0.2211; 0.3344 0.6556 0.4589; 0.5075 0.9057 0.4548; 0.3272 0.4975 0.7148; 0.5077 0.7549 0.7174; 0.3332 0.6656 0.9813; 0.4928 0.9080 0.9822; 0.6668 0.0024 0.2314; 0.8305 0.2628 0.2159; 0.6659 0.1698 0.4652; 0.8330 0.4164 0.4715; 0.6693 0.9988 0.7002; 0.8342 0.2486 0.7225; 0.6667 0.1761 0.9707; 0.8327 0.4200 0.9666; 0.6760 0.5038 0.2240; 0.8230 0.7433 0.2202; 0.6672 0.6637 0.4691; 0.8338 0.9167 0.4638; 0.6737 0.5035 0.7147; 0.8354 0.7520 0.7190; 0.6663 0.6639 0.9718; 0.8408 0.9119 0.9742"}}, "run_times": ["one route's r²SCAN+rVV10 relaxations and elastic bands in our DFT code, with starts and steps from PET-MAD (96 atoms): 761 s on 8 vCPUs (AMD EPYC).", "a search for paths with PET-MAD, and its r²SCAN+rVV10 saddles in our DFT code, 2 runs (96 atoms): 2,804 to 5,296 s each on 16 vCPUs (AMD EPYC, Intel Xeon).", "r²SCAN+rVV10 single points in our DFT code, with a search for lower electronic states and Bader charges (96 atoms): 391 s on 8 vCPUs (Intel Xeon).", "the phases, bands and saddle relaxed again in r²SCAN, in our DFT code, with steps from PET-MAD (96 atoms): 468 s on 8 vCPUs (Intel Xeon).", "r²SCAN single points in our DFT code, with a search for lower electronic states (96 atoms): 77 s on 8 vCPUs (AMD EPYC).", "the phases, bands and saddle relaxed again in PBEsol, in our DFT code, with steps from PET-MAD (96 atoms): 487 s on 8 vCPUs (AMD EPYC).", "PBEsol single points in our DFT code, with a search for lower electronic states (96 atoms): 45 s on 8 vCPUs (Intel Xeon).", "the phases, bands and saddle relaxed again in LDA, in our DFT code, with steps from PET-MAD (96 atoms): 535 s on 8 vCPUs (Intel Xeon).", "LDA single points in our DFT code, with a search for lower electronic states (96 atoms): 44 s on 8 vCPUs (Intel Xeon).", "HSE06 single points in our DFT code, with a search for lower electronic states (96 atoms): 24 s on one H100.", "r²SCAN+rVV10 single points in our DFT code, with a search for lower electronic states and Berry phases (96 atoms): 187 s on 8 vCPUs (Intel Xeon).", "r²SCAN single points in our DFT code, with a search for lower electronic states and Berry phases (96 atoms): 167 s on 8 vCPUs (AMD EPYC).", "PBEsol single points in our DFT code, with a search for lower electronic states and Berry phases (96 atoms): 96 s on 8 vCPUs (Intel Xeon).", "LDA single points in our DFT code, with a search for lower electronic states and Berry phases (96 atoms): 83 s on 8 vCPUs (Intel Xeon)."]}